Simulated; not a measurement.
{"formula": "WMoS4", "space_group": "Cmm2", "property": "point defect", "of": {"defect": "F on S's site", "site": ["S", "4e", 0, 0.1233, 0.3318]}, "method": {"name": "HSE06 supercell at one k-point, with the atoms held where r²SCAN+rVV10 left them after a search in PBEsol, and corrected for its size, with a higher spin's energy counted from its closed shell's by a second code", "program": "VASP 6.6.1, with our DFT code for the band gap and the permittivities, our DFT code for the energy of a higher spin against its closed shell, and pydefect 0.10.1 for the correction", "known_error": "Twenty donors' levels were 0.13 eV from measured ones on average, but the eight deeper than 0.1 eV were 0.3 off and the worst 1.2. None of those checks against measurement had a state whose energy was counted from its closed shell's by a second code, as one is here."}, "notes": ["Charges from +1 to −1 were calculated, in a supercell of 48 atoms whose images lie 9.6 Å apart. There, at one mean-value k-point, away from Γ, VASP relaxed eleven defect structures with PBEsol, and then, with r²SCAN+rVV10, the best at each charge that the defect held. A relaxation stops, often at its first step in the second functional, once it is predicted to gain under 4 meV more in the first or 8 meV in the second, and that gain is counted. One that runs out of steps may have up to 50 meV left. The size correction (after Kumagai and Oba) uses a static permittivity of 5.3 to 14.0 by axis. Of two sites it is on the one that is lowest at a charge of +1, by 0.07 eV in PBEsol. Its other charges were started only there, and on another site its levels may differ."], "caution": "The crystal's structure or ground state is in some doubt; see the notes after the results.", "values": {"host_band_gap_eV": 1.53, "stable_charges": [1, 0, -1], "transition_levels": [{"charges": "+1/0", "above_valence_band_eV": 0.65, "below_conduction_band_eV": 0.89}, {"charges": "0/-1", "above_valence_band_eV": 1.27, "below_conduction_band_eV": 0.26}]}, "structure": {"cell": {"a": 3.179, "b": 12.644, "c": 5.488}, "sites": [["W", "2a", 0, 0, 0], ["Mo", "2b", 0, 0.5, 0.4978], ["S", "4e", 0, 0.1233, 0.3318], ["S", "4e", 0, 0.3769, 0.833]], "relaxed_in": "r²SCAN+rVV10", "starting_structure": "a calculated one from the Open Quantum Materials Database"}, "ground_state": {"method": "r²SCAN+rVV10", "program": "our DFT code", "energy_above_hull_meV_per_atom": 3, "magnetic_order": "none"}, "notes_on_the_results": {"notes": ["VASP then ran HSE06 on three of the defect's structures and on the perfect cell, with the atoms held. Those are the states that were stable in r²SCAN or might become so, and the hybrid hasn't tested any other charge. The valence-band top is the perfect cell's highest level, moved by r²SCAN's step from its k-point to the true top, and the gap of 1.5 eV is HSE06's by our DFT code. These values leave out spin–orbit coupling, which narrows the ground state's gap by 0.05 eV.", "As the Fermi level rises through the gap, the defect's charge goes from +1 to 0, then −1. (+1/0) lies 0.65 eV above the valence-band top and 0.89 eV below the conduction-band bottom. (0/−1) lies 1.27 eV above the valence-band top and 0.26 eV below the conduction-band bottom.", "Counting from the valence-band top, the study from r²SCAN+rVV10's energies, in the same gap, has (+1/0) at 0.71 eV; (0/−1) at 1.29 eV.", "At a charge of +1, it has 1 W at 2.18 Å and 2 Mo at 2.23 Å, where S had 1 W at 2.40 Å and 2 Mo at 2.41 Å, and lies 0.3 Å off the site. At a charge of 0, with one unpaired electron and 75% of the atoms' spin on one Mo, it has 1 W at 2.13 Å and 1 Mo at 2.17 Å, where S had 1 W at 2.40 Å and 2 Mo at 2.41 Å (of which 1 Mo is now 2.67 Å away), and lies 0.4 Å off the site. At a charge of −1, with two unpaired electrons and 74% of the atoms' spin on two Mo, it has 1 W at 2.05 Å and 1 Mo at 2.57 Å, where S had 1 W at 2.40 Å and 2 Mo at 2.41 Å (of which 1 Mo is now 2.63 Å away), and lies 0.4 Å off the site.", "Where a closed shell's last filled and first empty orbitals lay close in energy and were at least partly localised, our DFT code relaxed it in r²SCAN+rVV10 both without spin and as a triplet. For the charge of −1, where they lay 0.60 eV apart, the triplet was then relaxed in VASP too, and there it lies 0.05 eV lower than the closed shell, and so takes its place. So the spin at −1 is unsure in r²SCAN+rVV10. Our DFT code then ran HSE06 on both spins, each held at its own structure in r²SCAN+rVV10. The higher spin's energy is VASP's for the closed shell plus our DFT code's difference, and its atoms' spins are our DFT code's, by Hirshfeld's partition. In HSE06 the triplet at −1 is 0.18 eV lower than the closed shell, and takes its place. No state with opposed spins and no net moment was sought.", "Each charge's spin was chosen in PBEsol, unless a triplet was run as above, and at a k-point that splits degenerate levels, so a higher one may be the true one. Only the nearest neighbours are listed, so longer bonds may be left out.", "The remaining notes are on the crystal's structure and ground state.", "At its size, the gap in r²SCAN+rVV10 is typically 20 to 40% too narrow, by our tests, and can be under half the real one."]}, "run_times": {"this_property": ["Our DFT code, r²SCAN single point, 2 runs (6 atoms): 5 s (120 k-points) and 9 s (360 k-points) on 4 vCPUs (AMD EPYC).", "Our DFT code, r²SCAN single point with band energies, 4 runs (6 atoms): from 6 s (120 k-points, bands at 35 k-points) to 8 s (162 k-points, bands at 4 k-points) on 4 vCPUs (AMD EPYC), summing to 30 s.", "Our DFT code, HSE06 single point with band energies (6 atoms, 162 k-points, bands at 3 k-points): 60 s on 16 vCPUs (AMD EPYC).", "Our DFT code, r²SCAN DFPT Γ-point phonons, permittivity and Born charges with their ground state (6 atoms, 160 k-points, further k-points of its own for the field's response): 25 s on 16 vCPUs (AMD EPYC).", "pydefect, finite-size charge corrections, 15 runs: 2 to 4 s each on 4 vCPUs (AMD EPYC), summing to 46 s.", "Our DFT code, r²SCAN+rVV10 relaxation of a supercell's atoms, to compare its spins, 2 runs (48 atoms, 1 k-point): 39 s (2 steps) and 4.9 min (spin-polarised, 5 steps) on 4 vCPUs (Intel Xeon).", "Our DFT code, HSE06 single point of a supercell, to compare its spins, 2 runs (48 atoms, 1 k-point): 2.6 min and 3.8 min (spin-polarised) on 4 vCPUs (Intel Xeon).", "Its runs, timed or not, include those on the perfect crystal, and the semilocal search for the defect's structures."]}}